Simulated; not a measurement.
{"series": "infrared bands: on α-cristobalite SiO₂(101) with 4.9 single silanols per nm²: HfCp(NMe₂)₃ binds at O–H and loses L as HL", "what_changes": "which ligand L reacts", "about": "These values are gathered from the members' own records, and the series may have further members that aren't given here. A pair of members is compared in the methods that have both. The methods disagree on it if two put it in opposite orders, each by more than any stated margin, and it's otherwise too close to tell if one is within that margin. Signs are counted likewise. A percentage is null where the mean size is within the margin. Agreement between methods doesn't show that they're right.", "quantities": [{"quantity": "the harmonic wavenumber of the mean umbrella of CH₃ on N, after the step, in cm⁻¹", "methods_and_checks": ["Plane-wave PAW DFT on slabs in VASP 6.6.1, with each method's force constants at its own minimum, for the atoms around the named group alone. In the quantity's name, M stands for an added group's central atom, A for one of the face's own atoms other than C, N, O or a chalcogen, and Hal for a halogen. A mean is over r²SCAN+rVV10's modes of that motion, by our code's assignment, whatever their phase or intensity, so neither it nor a highest mode need be where a member's band peaks. The other methods' modes are matched to those. Anharmonicity, which these values lack, lowers a stretch of H by about 4%, or more if it's hydrogen-bonded. Against 27 measured bands of groups on oxides and nitrides, mostly as powders or films, r²SCAN+rVV10's wavenumbers (with anharmonicity for stretches of H, and otherwise harmonic) are a median 1.5% off, or 27 cm⁻¹, with 11 too high. 25 are within 6%, and the worst is 9% off. Of 24 differences of 20 cm⁻¹ or more between like bands, 19 have the right sign, and their median error is 60%. 2 more measured bands couldn't be matched with a calculated one. 1 hadn't finished, and couldn't turn the verdict. That missed our marks, which were a median of 2.5%, nine in ten within 6%, four signs in five, and differences to 50%."], "members": [{"member": "Cp", "r²SCAN+rVV10": 1436.0, "rev-vdW-DF2": 1397.0, "PBEsol": 1372.0}, {"member": "NMe₂", "r²SCAN+rVV10": 1442.0, "rev-vdW-DF2": 1403.0, "PBEsol": 1379.0}], "agreement": {"margin": 10.0, "all methods": {"on_each_member's_sign": {"agree": 2, "disagree": 0}, "on_each_pair's_order": {"agree": 0, "disagree": 0, "too_close_to_tell": 1}}, "rev-vdW-DF2 against r²SCAN+rVV10": {"on_each_member's_sign": {"agree": 2, "disagree": 0}, "on_each_pair's_order": {"agree": 0, "disagree": 0, "too_close_to_tell": 1}, "mean_difference": -39.0, "mean_absolute_difference_as_percent_of_the_mean_size": 2.7, "mean_absolute_difference_in_changes_between_members_as_percent_of_their_mean_size": null}, "PBEsol against r²SCAN+rVV10": {"on_each_member's_sign": {"agree": 2, "disagree": 0}, "on_each_pair's_order": {"agree": 0, "disagree": 0, "too_close_to_tell": 1}, "mean_difference": -63.5, "mean_absolute_difference_as_percent_of_the_mean_size": 4.4, "mean_absolute_difference_in_changes_between_members_as_percent_of_their_mean_size": null}}}, {"quantity": "the harmonic wavenumber of the highest heavy-atom stretch of O on A and M, after the step, in cm⁻¹", "methods_and_checks": ["Plane-wave PAW DFT on slabs in VASP 6.6.1, with each method's force constants at its own minimum, for the atoms around the named group alone. In the quantity's name, M stands for an added group's central atom, A for one of the face's own atoms other than C, N, O or a chalcogen, and Hal for a halogen. A mean is over r²SCAN+rVV10's modes of that motion, by our code's assignment, whatever their phase or intensity, so neither it nor a highest mode need be where a member's band peaks. The other methods' modes are matched to those. Anharmonicity, which these values lack, lowers a stretch of H by about 4%, or more if it's hydrogen-bonded. Against 27 measured bands of groups on oxides and nitrides, mostly as powders or films, r²SCAN+rVV10's wavenumbers (with anharmonicity for stretches of H, and otherwise harmonic) are a median 1.5% off, or 27 cm⁻¹, with 11 too high. 25 are within 6%, and the worst is 9% off. Of 24 differences of 20 cm⁻¹ or more between like bands, 19 have the right sign, and their median error is 60%. 2 more measured bands couldn't be matched with a calculated one. 1 hadn't finished, and couldn't turn the verdict. That missed our marks, which were a median of 2.5%, nine in ten within 6%, four signs in five, and differences to 50%."], "members": [{"member": "Cp", "note": "Here it's the highest heavy-atom stretch of O on Hf and Si.", "r²SCAN+rVV10": 1074.0, "rev-vdW-DF2": 1040.0, "PBEsol": 1044.0}, {"member": "NMe₂", "note": "Here it's the highest heavy-atom stretch of O on Hf and Si.", "r²SCAN+rVV10": 1057.0, "rev-vdW-DF2": 1023.0, "PBEsol": 1018.0}], "agreement": {"margin": 10.0, "all methods": {"on_each_member's_sign": {"agree": 2, "disagree": 0}, "on_each_pair's_order": {"agree": 1, "disagree": 0}}, "rev-vdW-DF2 against r²SCAN+rVV10": {"on_each_member's_sign": {"agree": 2, "disagree": 0}, "on_each_pair's_order": {"agree": 1, "disagree": 0}, "mean_difference": -34.0, "mean_absolute_difference_as_percent_of_the_mean_size": 3.2, "mean_absolute_difference_in_changes_between_members_as_percent_of_their_mean_size": 0.0}, "PBEsol against r²SCAN+rVV10": {"on_each_member's_sign": {"agree": 2, "disagree": 0}, "on_each_pair's_order": {"agree": 1, "disagree": 0}, "mean_difference": -34.5, "mean_absolute_difference_as_percent_of_the_mean_size": 3.2, "mean_absolute_difference_in_changes_between_members_as_percent_of_their_mean_size": 52.9}}}]}